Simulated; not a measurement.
{"formula": "C18H32N8O6PtS4", "space_group": "P-1", "property": "band gap", "method": {"name": "HSE06, without phonons or spin–orbit coupling, but for the values that name the coupling", "program": "dft", "known_error": ""}, "notes": ["The change that spin–orbit coupling makes to the gap is from HSE06 made self-consistent with it.", "Coordinates of k are in the reciprocal axes of the conventional cell."], "values": {"band_gap_eV": 1.99, "gap_type": "direct", "valence_top_at": "zone-boundary point k = (0.5, 0, 0)", "conduction_bottom_at": "zone-boundary point k = (0.5, 0, 0)", "least_direct_gap_eV": 1.99, "band_gap_with_spin_orbit_eV": 1.99, "least_direct_gap_with_spin_orbit_eV": 1.99}, "structure": {"cell": {"a": 8.609, "b": 9.301, "c": 9.563, "alpha": 90.3, "beta": 114.79, "gamma": 104.37}, "sites": [["N", "2i", 0.0994, 0.3721, 0.1016], ["N", "2i", 0.1183, 0.1503, 0.371], ["N", "2i", 0.2551, 0.4777, 0.9661], ["N", "2i", 0.4219, 0.1944, 0.4993], ["H", "2i", -0.0054, 0.2913, 0.1003], ["H", "2i", 0.0054, 0.1207, 0.2705], ["H", "2i", 0.03, 0.7701, 0.5428], ["H", "2i", 0.142, 0.1661, 0.5996], ["H", "2i", 0.1102, 0.477, 0.2963], ["H", "2i", 0.1771, 0.6029, 0.1809], ["H", "2i", 0.1972, 0.3393, 0.5299], ["H", "2i", 0.1983, 0.4881, 0.7305], ["H", "2i", 0.289, 0.5794, 0.0291], ["H", "2i", 0.3222, 0.5003, 0.2966], ["H", "2i", 0.3486, 0.3813, 0.829], ["H", "2i", 0.3137, 0.7958, 0.3692], ["H", "2i", 0.3551, 0.7107, 0.5433], ["H", "2i", 0.4129, 0.197, 0.6024], ["H", "2i", 0.4185, 0.58, 0.8666], ["H", "2i", 0.4103, 0.9073, 0.5512], ["Pt", "1a", 0, 0, 0], ["C", "2i", 0.1071, 0.2259, 0.4981], ["C", "2i", 0.146, 0.3603, 0.987], ["C", "2i", 0.1823, 0.4954, 0.2249], ["C", "2i", 0.271, 0.1479, 0.3688], ["C", "2i", 0.3075, 0.4809, 0.8405], ["C", "2i", 0.3385, 0.8757, 0.9225], ["C", "2i", 0.378, -0.0001, 0.8362], ["C", "2i", 0.4051, 0.8049, 0.4912], ["C", "2i", 0.4645, 0.8715, 0.0831], ["O", "2i", 0.1974, 0.7741, 0.8571], ["O", "2i", 0.2782, -0.0037, 0.6978], ["O", "2i", 0.4388, 0.7609, 0.1516], ["S", "2i", 0.0613, 0.1955, 0.8623], ["S", "2i", 0.2842, 0.0932, 0.202]], "relaxed_in": "r²SCAN+rVV10", "starting_structure": "a measured one from the Crystallography Open Database"}, "ground_state": {"method": "r²SCAN+rVV10", "program": "dft", "energy_above_hull_meV_per_atom": 190, "band_gap_eV": 1.51, "band_gap_with_spin_orbit_eV": 1.44, "magnetic_order": "none"}, "notes_on_the_results": {"notes": ["The conduction bands are as low at the zone-boundary point k = (0.5, 0, −0.5), to within 0.01 eV."]}, "run_times": {"this_property": ["HSE06 single point with band energies, 2 runs (69 atoms): 18 s (8 k-points, bands at 2 k-points) and 38 s (18 k-points, bands at 9 k-points) on 32 vCPUs (AMD EPYC).", "HSE06+SOC single point with band energies (69 atoms, 8 k-points, bands at 2 k-points): 92 s on 32 vCPUs (AMD EPYC).", "Together these used 79 vCPU-minutes."]}}